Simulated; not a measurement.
{"formula": "RhAsS", "space_group": "P2_13", "property": "elastic stiffness", "method": {"name": "r²SCAN, from the stresses under strains of about 1% with the atoms relaxed, at 0 K", "program": "dft", "known_error": "In our tests of r²SCAN on semiconductors and insulators without moments, the bulk modulus was typically 6% from the measured one (167 crystals), and the shear modulus 4%, mostly too high (57)."}, "notes": ["The constants are the independent ones, in Voigt's notation.", "The first three moduli are a polycrystal's, as Hill's means of Reuss's and Voigt's bounds, and they give the sound speeds and the Debye temperature. The hydrostatic bulk modulus is a single crystal's, in the limit of zero pressure. The minimum conductivity is Cahill's estimate of what vibrations alone would carry in the same solid fully disordered, at high temperature, and isn't the crystal's.", "An elastically stable crystal can still have unstable vibrations.", "The remaining notes are on the crystal's structure and ground state.", "The gap in r²SCAN is typically 20 to 30% too narrow, by our tests."], "values": {"bulk_modulus_GPa": 155, "shear_modulus_GPa": 102, "young_modulus_GPa": 252, "poisson_ratio": 0.23, "elastically_stable": true, "elastic_constants_GPa": {"C11": 338, "C12": 63.9, "C44": 84.0}, "density_g_per_cm3": 7.12, "hydrostatic_bulk_modulus_GPa": 155, "bulk_modulus_bounds_GPa": [155, 155], "shear_modulus_bounds_GPa": [99.4, 105], "universal_anisotropy_index": 0.3, "bulk_over_shear_modulus": 1.52, "young_moduli_along_x_y_z_GPa": [318, 318, 318], "linear_compressibilities_along_x_y_z_per_TPa": [2.15, 2.15, 2.15], "longitudinal_sound_speed_km_per_s": 6.4, "transverse_sound_speed_km_per_s": 3.79, "mean_sound_speed_km_per_s": 4.2, "debye_temperature_K": 493, "minimum_lattice_thermal_conductivity_W_per_m_K": 1.2}, "measured": ["Measured on RhAsS (pyrite type, Pa-3): density 7.22 g/cm³ (298 K, X-ray density).", "Measured on RhAsS (pyrite-type derivative): density 7.22 g/cm³ (298 K, X-ray density)."], "structure": {"cell": {"a": 5.808}, "sites": [["Rh", "4a", 0.2526, 0.2526, 0.2526], ["As", "4a", 0.6347, 0.6347, 0.6347], ["S", "4a", 0.8628, 0.8628, 0.8628]], "relaxed_in": "r²SCAN", "starting_structure": "a calculated one from the Materials Project"}, "ground_state": {"method": "r²SCAN", "program": "dft", "energy_above_hull_meV_per_atom": 7, "magnetic_order": "none"}, "notes_on_the_results": {"notes": ["The remaining notes are on the crystal's structure and ground state.", "The crystal lies 7 meV per atom above another structure of this formula, one built by analogy with a form of CoAsS, in space group Pca2_1."]}, "run_times": {"this_property": ["r²SCAN relaxation in a fixed cell for the elastic constants, 2 runs (12 atoms, 5×5×5 k-mesh, 5 steps): 24 s each on 16 vCPUs (AMD EPYC)."]}}